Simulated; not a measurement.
{"formula": "LaCu4Zn", "space_group": "F-43m", "property": "electric field gradients and quadrupole couplings", "method": {"name": "r²SCAN", "program": "dft", "known_error": "In our tests on 74 crystals, 83 quadrupole couplings of various elements lay typically 10% from the measured ones, and within 25% four times in five, though small ones can be far off."}, "notes": ["The gradients are for atoms at rest. Vzz is the tensor's principal value of largest size. A coupling is the size of eQVzz/h, for the isotope's tabulated quadrupole moment Q (Stone, IAEA, INDC(NDS)-0833, 2021)."], "values": {"sites": {"La": {"Vzz_1e21_V_per_m2": 0.0}, "Cu": {"Vzz_1e21_V_per_m2": -5.12, "asymmetry": 0.0, "Vzz_axis": "along ⟨111⟩", "isotope": "63Cu", "quadrupole_coupling_size_MHz": 27.3, "highest_NQR_line_MHz": 13.6}, "Zn": {"Vzz_1e21_V_per_m2": 0.0}}}, "structure": {"cell": {"a": 7.214}, "sites": [["La", "4a", 0, 0, 0], ["Cu", "16e", 0.6225, 0.6225, 0.6225], ["Zn", "4c", 0.25, 0.25, 0.25]], "relaxed_in": "r²SCAN", "starting_structure": "a calculated one from the Alexandria database"}, "ground_state": {"method": "r²SCAN", "program": "dft", "energy_above_hull_meV_per_atom": 47, "magnetic_order": "none"}, "notes_on_the_results": {"notes": ["Among the atoms of Cu, Vzz lies along 4 different directions.", "By Löwdin's projections, Cu's d orbitals hold 9.75 electrons, and dxy + dx²−y² − (dxz + dyz)/2 − dz² is 0.00, with z along the axis of Vzz. These counts move charge from anions to cations, so they compare only between sites with like neighbours, and to about 0.03 electron. A positive imbalance makes Vzz more positive, but uneven p orbitals, which aren't counted, often outweigh it."]}, "run_times": {"this_property": ["r²SCAN single point with electric field gradients, 2 runs (6 atoms): 15 s (2,000 k-points) and 27 s (16×16×16 k-mesh) on 4 vCPUs (AMD EPYC).", "r²SCAN single point (6 atoms, 1,024 k-points): 13 s on 4 vCPUs (AMD EPYC).", "Together these used 3.7 vCPU-minutes."]}}